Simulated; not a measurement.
{"step": "CH* → C* + H*", "face": "NbSi₂(10-12)", "about": "Part of a network of reactions for the thermal atomic layer deposition of NbSi2 on itself. The slab was cut from the crystal at rev-vdW-DF2's lattice (a = 4.810, c = 6.607 Å), and is 7.6 Å thick, with its lowest 52% of atoms held and Si outermost. In rev-vdW-DF2 it had the lowest surface energy, by only 1 to 3%, of 24 endings of 6 low-index faces that aren't polar, each in its smallest cell, at chemical potentials midway between those of the film's equilibria with its two neighbouring solids. In rev-vdW-DF2's tests of this slab with Cl, CO and an adatom, a finer k-mesh than the energies' moved an energy of adsorption by up to 0.006 eV (0.5%), a wider cell (where the site was the same) by 0.01 eV (1.0%), and more held layers by 0.03 eV (2.5%), where the percentages are of those energies' mean size.", "method": "Plane-wave PAW DFT in our DFT code. rev-vdW-DF2 made the structures and vibrations, from starts that learned potentials proposed, and r²SCAN+rVV10, optB88-vdW and RPBE are single points on those structures. optB88-vdW is close kin to rev-vdW-DF2, so their agreement shows little, and RPBE has no dispersion, so it binds large fragments too weakly. A star marks what is adsorbed. Each fragment is alone in its cell on a clean face, where a film that grows is crowded and rough. Energies are electronic, with no zero-point energy unless they say so. The slab is Nb27Si60, with its lowest 45 atoms held, in a cell of 1.53 nm² by 22.5 Å, with a dipole correction. Its k-mesh is 2×2 shifted for structures and 3×3 shifted for energies, which are extrapolated from a Gaussian smearing of 0.2 eV. Each energy had a search for lower electronic states. rev-vdW-DF2's also tested for a magnet, and the other methods have spin only where it found one. Wavenumbers are with the slab held still, so by the reduced mass the stretch of a bond to one of its atoms is too low, by up to about half where that atom is much the lighter. Reactants and products are each at their lowest found, and apart, from runs that aren't among those timed here. Atoms count as bonded within 1.22 times the sum of their covalent radii plus 0.1 Å, and hollows of different stacking aren't told apart.", "search": "The learned potential PET-MAD began 18 scans and 40 guesses with the bonds half made, and refined the lowest, which it also tried at 24 other places. Another learned potential climbed from 32 copies of the lowest tops. DFT tried 3 of the lowest paths, and a lower one may exist. Moves between sites and conformers are taken to be faster than the step. One calculator jumped between all these structures, which is the likely cause of any warning on its trajectory's energy.", "known_errors": ["Against 15 barriers of small molecules on Ru, Rh, Ir and NiAl, derived from measurements (three are those of functionals that match molecular beams, one of them RPBE), the mean absolute error was 0.41 eV (46% of the mean size) in rev-vdW-DF2, 0.50 (55%) in r²SCAN+rVV10, 0.35 (39%) in optB88-vdW and 0.16 (18%) in RPBE. On average rev-vdW-DF2 put the 7 from the gas 0.56 eV (77%) too low, the 5 splittings on the surface 0.29 eV (31%) too low and the 3 recombinations 0.28 eV (22%) too high. In rev-vdW-DF2, 29 differences between them of over 0.2 eV (0.87 on average) were 58% off, and 86% had the right sign. So rev-vdW-DF2 missed our pass mark (0.2 eV and 25%, with differences under 50% off and 85% right in sign). RPBE met it. Trends between faces are barely tested. No measured case had a halogen, a precursor or a large ligand, or was on Mo or a silicide.", "A random 162 steps were searched again on PET-MAD alone, about three times as hard and from another seed. In rev-vdW-DF2 its top was over 0.1 eV lower (about 14% of a typical barrier) in 24, and that much higher in 11. Only 10 of the lower ones were converged saddles that lead to the products, and those were at most 0.5 eV lower.", "As a test of the program alone, VASP made r²SCAN+rVV10 single points on the same structures for 1099 steps of smaller fragments without spin. Its barriers differed from our DFT code's by a mean 0.004 eV (0.6% of their mean size), and by at most 0.03."], "outcome": "The top is a saddle that was converged on DFT's forces, with a negative curvature along its mode. DFT relaxations from its two sides gave the structures before and after it. Those could stop at 0.05 eV/Å, so either may be a shelf and no true minimum.", "top_above_the_reactants_eV": {"rev-vdW-DF2": 1.52, "r²SCAN+rVV10": 1.69, "optB88-vdW": 1.57, "RPBE": 1.64, "range": "0.17 eV, 11% of their mean size (0.17 eV without RPBE)"}, "reaction_energy_eV": {"rev-vdW-DF2": 0.58, "r²SCAN+rVV10": 0.68, "optB88-vdW": 0.6, "RPBE": 0.72, "range": "0.14 eV, 22% of their mean size (0.10 eV without RPBE)", "signs": "agree"}, "rates": {"about": "By transition-state theory, at kT/h over the highest in free energy of the top and the two sides, with no tunnelling, diffusion or count of equivalent paths. Where two fragments meet, a constant is per site, and is to be multiplied by both coverages. The adsorbate's atoms vibrate harmonically on a rigid slab, with imaginary modes and those under 50 cm⁻¹ raised to that, which understates the entropy of what is loosely bound.", "°C": [200, 300, 400], "forward": {"rev-vdW-DF2_zero_point_change_to_the_top_eV": -0.15, "rev-vdW-DF2_prefactor_over_the_top_at_300_°C_per_s": "9.2e+12", "log10_rate_constant_per_s": {"rev-vdW-DF2": [-1.7, 0.9, 2.7], "r²SCAN+rVV10": [-3.5, -0.6, 1.5], "optB88-vdW": [-2.3, 0.4, 2.3], "RPBE": [-3.0, -0.1, 1.9], "range": [1.8, 1.5, 1.2], "range_without_RPBE": [1.8, 1.5, 1.2]}}, "backward": {"rev-vdW-DF2_zero_point_change_to_the_top_eV": -0.04, "rev-vdW-DF2_prefactor_over_the_top_at_300_°C_per_s": "7.9e+12", "log10_rate_constant_per_s": {"rev-vdW-DF2": [3.3, 5.0, 6.2], "r²SCAN+rVV10": [2.6, 4.4, 5.7], "optB88-vdW": [2.9, 4.7, 6.0], "RPBE": [3.5, 5.2, 6.4], "range": [0.9, 0.8, 0.7], "range_without_RPBE": [0.7, 0.6, 0.5]}}}, "in_rev-vdW-DF2": {"apart": {"CH*": "C to 1 Nb and 2 Si", "C*": "C to 3 Nb and 3 Si", "H*": "H to 1 Nb and 1 Si"}, "along_the_path": {"before": {"eV_against_the_top_on_the_structures_mesh": -1.26, "parting_C1–H2_Å": 1.09, "bonded": "C to 2 Nb and 1 Si"}, "top": {"eV_against_the_top_on_the_structures_mesh": 0.0, "parting_C1–H2_Å": 1.64, "bonded": "C to 2 Nb and 1 Si; H to 1 Nb"}, "after": {"eV_against_the_top_on_the_structures_mesh": -0.51, "parting_C1–H2_Å": 2.72, "bonded": "C to 2 Nb and 1 Si; H to 1 Nb and 1 Si"}}, "at_the_top": {"bonds_to_the_slab_Å": {"C1–Si(s)": [1.81], "C1–Nb(s)": [2.09, 2.11], "H2–Nb(s)": [1.92]}, "bader_charge_e": -1.72, "bader_charges_e": {"C1": -1.58, "H2": -0.14}, "work_function_eV": {"clean": 4.98, "with_it": 4.91}, "d_band_centre_of_the_bonded_atoms_when_clean_eV": 0.6, "largest_move_of_a_slab_atom_Å": 0.36, "wavenumbers_cm-1": "1146i 460 496 625 715 1409", "structure_Å": "C1 0.00 0.00 -0.04; H2 1.35 0.85 0.33; Nb(s) -1.25 0.87 -1.47; Nb(s) 1.77 -0.27 -1.16; Si(s) -0.81 -1.61 -0.17"}}, "run_times": ["a search for a fragment's poses with the learned potential PET-MAD (89 atoms): 212 s on 16 vCPUs (Intel Xeon).", "a search for a step's saddles with the learned potential PET-MAD (89 atoms): 386 s on 16 vCPUs (Intel Xeon).", "rev-vdW-DF2 search for a saddle and its ends in our DFT code, with the learned potential PET-MAD choosing the steps (89 atoms): 1,276 s on 16 vCPUs (Intel Xeon).", "rev-vdW-DF2 relaxation of a slab in our DFT code (87 atoms): 33 s on 16 vCPUs (AMD EPYC).", "rev-vdW-DF2 single point on a slab in our DFT code, with a search for lower electronic states, 3 runs (87 to 89 atoms): 16 to 177 s each on 16 vCPUs (AMD EPYC).", "r²SCAN+rVV10 single point on a slab in our DFT code, with a search for lower electronic states, 2 runs (87 to 89 atoms): 112 to 126 s each on 16 vCPUs (AMD EPYC).", "optB88-vdW single point on a slab in our DFT code, with a search for lower electronic states, 2 runs (87 to 89 atoms): 36 to 43 s each on 16 vCPUs (AMD EPYC).", "RPBE single point on a slab in our DFT code, with a search for lower electronic states, 2 runs (87 to 89 atoms): 31 to 34 s each on 16 vCPUs (AMD EPYC).", "searches for saddles and their ends with a learned potential, and not DFT (89 atoms): 11 s on one shared H100.", "rev-vdW-DF2 force constants of an adsorbate by finite differences in our DFT code (89 atoms): 130 s on 16 vCPUs (AMD EPYC)."]}